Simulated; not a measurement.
{"series": "Capture at the (-1/-2) level of Ga_Al in α-Al₂O₃, alone and with a neighbouring defect", "what_changes": "the neighbour", "about": "These values are gathered from the members' own records, and the series may have further members that aren't given here. A pair of members is compared in the methods that have both. The methods disagree on it if two put it in opposite orders, each by more than any stated margin, and it's otherwise too close to tell if one is within that margin. Signs are counted likewise. A percentage is null where the mean size is within the margin. Agreement between methods doesn't show that they're right.", "quantities": [{"quantity": "the level above the valence band, in eV", "methods_and_checks": ["DFT, in supercells of 120 to 224 sites, with the screened hybrid HSE06, r²SCAN with 1/ε∞ of exact exchange (DD-r²SCAN), the middle-range hybrid HISS and plain r²SCAN. Each has its own band edges and its own curves, along the line between the two charges' minima. A small v is a vacancy. HSE06's levels passed their lab check, missing 55 measured ones, mostly in Si, Ge and GaN, by 0.13 eV on average (10% of the gap), while HISS's and r²SCAN's failed it. HSE06's differences within a host missed by 0.14 eV, nearly their own mean size, its only three in oxides were about 0.4 eV too shallow, and no gate oxide or silicon nitride was checked."], "members": [{"member": "Ga_Al", "note": "-1 is never the stable charge.", "HSE06": 7.18, "DD-r²SCAN": 8.43, "HISS": 7.91, "r²SCAN": 6.45}, {"member": "Ga_Al–v_Al", "note": "Its own record has further notes.", "HSE06": 1.62, "DD-r²SCAN": 2.72, "HISS": 2.17, "r²SCAN": 0.96}, {"member": "Ga_Al–v_O", "note": "Its own record has further notes.", "HSE06": 7.3, "DD-r²SCAN": 8.48, "HISS": 7.99, "r²SCAN": 6.6}, {"member": "Ga_Al–H_i", "HSE06": 7.85, "DD-r²SCAN": 8.99, "HISS": 8.57, "r²SCAN": 7.03}, {"member": "C_O–Ga_Al", "HSE06": 5.24, "DD-r²SCAN": 6.48, "HISS": 6.0, "r²SCAN": 4.54}, {"member": "Ga_Al–O_i", "note": "-1 is never the stable charge.", "HSE06": 3.79, "DD-r²SCAN": 4.82, "HISS": 4.28, "r²SCAN": 3.1}, {"member": "Ga_Al–Ga_Al", "note": "-1 is never the stable charge.", "HSE06": 7.16, "DD-r²SCAN": 8.41, "HISS": 7.89, "r²SCAN": 6.43}, {"member": "Ga_Al–Ge_Al", "note": "-2 is never the stable charge.", "HSE06": 7.74, "DD-r²SCAN": 8.68, "HISS": 8.36, "r²SCAN": 6.91}, {"member": "Ga_Al–Y_Al", "note": "-1 is never the stable charge.", "HSE06": 6.92, "DD-r²SCAN": 8.15, "HISS": 7.67, "r²SCAN": 6.14}, {"member": "Ga_Al–Zr_Al", "HSE06": 7.82, "DD-r²SCAN": 8.91, "HISS": 8.51, "r²SCAN": 7.05}, {"member": "Ga_Al–La_Al", "note": "-1 is never the stable charge.", "HSE06": 6.97, "DD-r²SCAN": 8.23, "HISS": 7.71, "r²SCAN": 6.22}], "agreement": {"margin": 0.03, "all methods": {"on_each_member's_sign": {"agree": 11, "disagree": 0}, "on_each_pair's_order": {"agree": 53, "disagree": 0, "too_close_to_tell": 2}}, "DD-r²SCAN against HSE06": {"on_each_member's_sign": {"agree": 11, "disagree": 0}, "on_each_pair's_order": {"agree": 53, "disagree": 0, "too_close_to_tell": 2}, "mean_difference": 1.16, "mean_absolute_difference_as_percent_of_the_mean_size": 18.3, "mean_absolute_difference_in_changes_between_members_as_percent_of_their_mean_size": 6.0}, "HISS against HSE06": {"on_each_member's_sign": {"agree": 11, "disagree": 0}, "on_each_pair's_order": {"agree": 53, "disagree": 0, "too_close_to_tell": 2}, "mean_difference": 0.679, "mean_absolute_difference_as_percent_of_the_mean_size": 10.7, "mean_absolute_difference_in_changes_between_members_as_percent_of_their_mean_size": 4.7}, "r²SCAN against HSE06": {"on_each_member's_sign": {"agree": 11, "disagree": 0}, "on_each_pair's_order": {"agree": 53, "disagree": 0, "too_close_to_tell": 2}, "mean_difference": -0.742, "mean_absolute_difference_as_percent_of_the_mean_size": 11.7, "mean_absolute_difference_in_changes_between_members_as_percent_of_their_mean_size": 3.2}}}, {"quantity": "the mean of the two charges' relaxation energies, in eV", "methods_and_checks": ["DFT, in supercells of 120 to 224 sites, with the screened hybrid HSE06, r²SCAN with 1/ε∞ of exact exchange (DD-r²SCAN), the middle-range hybrid HISS and plain r²SCAN. Each has its own band edges and its own curves, along the line between the two charges' minima. A small v is a vacancy. These missed their lab check: 20 in HSE06, mostly in GaN, were too large by 0.17 eV on average (53% of their mean), as an offset and not a factor, though changes within a host were good to 28%."], "members": [{"member": "Ga_Al", "note": "-1 is never the stable charge. r²SCAN's rests on an extended curve.", "HSE06": 1.63, "DD-r²SCAN": 1.79, "HISS": 1.83, "r²SCAN": 1.57}, {"member": "Ga_Al–v_Al", "note": "Its own record has further notes. HSE06's rests on an extended curve."}, {"member": "Ga_Al–v_O", "note": "Its own record has further notes.", "HSE06": 1.48, "DD-r²SCAN": 1.59, "HISS": 1.59, "r²SCAN": 1.46}, {"member": "Ga_Al–H_i", "note": "HSE06's, DD-r²SCAN's, HISS's and r²SCAN's rest on an extended curve.", "HSE06": 1.69, "DD-r²SCAN": 1.89, "HISS": 1.87, "r²SCAN": 1.63}, {"member": "C_O–Ga_Al", "HSE06": 1.3, "DD-r²SCAN": 1.36, "HISS": 1.37, "r²SCAN": 1.28}, {"member": "Ga_Al–O_i", "note": "-1 is never the stable charge.", "HSE06": 2.62, "DD-r²SCAN": 2.9, "HISS": 2.88, "r²SCAN": 2.4}, {"member": "Ga_Al–Ga_Al", "note": "-1 is never the stable charge. r²SCAN's rests on an extended curve.", "HSE06": 1.62, "DD-r²SCAN": 1.79, "HISS": 1.83, "r²SCAN": 1.56}, {"member": "Ga_Al–Ge_Al", "note": "-2 is never the stable charge. HSE06's, HISS's and r²SCAN's rest on an extended curve.", "HSE06": 1.85, "DD-r²SCAN": 1.98, "HISS": 1.98, "r²SCAN": 1.81}, {"member": "Ga_Al–Y_Al", "note": "-1 is never the stable charge.", "HSE06": 1.56, "DD-r²SCAN": 1.66, "HISS": 1.68, "r²SCAN": 1.5}, {"member": "Ga_Al–Zr_Al", "HSE06": 1.08, "DD-r²SCAN": 1.12, "HISS": 1.09, "r²SCAN": 1.12}, {"member": "Ga_Al–La_Al", "note": "-1 is never the stable charge.", "DD-r²SCAN": 1.81, "HISS": 1.84, "r²SCAN": 1.56}]}, {"quantity": "the classical barrier to capturing an electron, in eV, where the level is in the gap and the curves give one under 2.5", "methods_and_checks": ["DFT, in supercells of 120 to 224 sites, with the screened hybrid HSE06, r²SCAN with 1/ε∞ of exact exchange (DD-r²SCAN), the middle-range hybrid HISS and plain r²SCAN. Each has its own band edges and its own curves, along the line between the two charges' minima. A small v is a vacancy. These missed their lab check: half of 16 in HSE06 were 0.12 to 2.3 eV where the measured activation energy is under 0.09, so a high one doesn't show that the real capture is slow."], "members": [{"member": "Ga_Al", "note": "-1 is never the stable charge.", "HSE06": 0.08, "DD-r²SCAN": 0.0, "HISS": 0.01}, {"member": "Ga_Al–v_Al", "note": "Its own record has further notes. HSE06's is over 2.5."}, {"member": "Ga_Al–v_O", "note": "Its own record has further notes.", "HSE06": 0.08, "DD-r²SCAN": 0.0, "HISS": 0.0}, {"member": "Ga_Al–H_i", "note": "HSE06's, DD-r²SCAN's and r²SCAN's rest on an extended curve.", "DD-r²SCAN": 0.08}, {"member": "C_O–Ga_Al"}, {"member": "Ga_Al–O_i", "note": "-1 is never the stable charge."}, {"member": "Ga_Al–Ga_Al", "note": "-1 is never the stable charge.", "HSE06": 0.07, "DD-r²SCAN": 0.0, "HISS": 0.01}, {"member": "Ga_Al–Ge_Al", "note": "-2 is never the stable charge.", "DD-r²SCAN": 0.05}, {"member": "Ga_Al–Y_Al", "note": "-1 is never the stable charge.", "HSE06": 0.02, "DD-r²SCAN": 0.02, "HISS": 0.0, "r²SCAN": 0.04}, {"member": "Ga_Al–Zr_Al", "note": "DD-r²SCAN's rests on an extended curve.", "DD-r²SCAN": 0.01, "HISS": 0.0}, {"member": "Ga_Al–La_Al", "note": "-1 is never the stable charge. DD-r²SCAN's rests on an extended curve.", "HSE06": 0.04, "DD-r²SCAN": 0.0, "HISS": 0.0, "r²SCAN": 0.07}]}, {"quantity": "the classical barrier to capturing a hole, in eV, where the level is in the gap and the curves give one under 2.5", "methods_and_checks": ["DFT, in supercells of 120 to 224 sites, with the screened hybrid HSE06, r²SCAN with 1/ε∞ of exact exchange (DD-r²SCAN), the middle-range hybrid HISS and plain r²SCAN. Each has its own band edges and its own curves, along the line between the two charges' minima. A small v is a vacancy. These missed their lab check: half of 16 in HSE06 were 0.12 to 2.3 eV where the measured activation energy is under 0.09, so a high one doesn't show that the real capture is slow."], "members": [{"member": "Ga_Al", "note": "-1 is never the stable charge. HSE06's is over 2.5."}, {"member": "Ga_Al–v_Al", "note": "Its own record has further notes. HSE06's, DD-r²SCAN's, HISS's and r²SCAN's rest on an extended curve.", "HSE06": 0.01, "HISS": 0.07, "r²SCAN": 0.08}, {"member": "Ga_Al–v_O", "note": "Its own record has further notes. HSE06's is over 2.5."}, {"member": "Ga_Al–H_i", "note": "HSE06's is over 2.5."}, {"member": "C_O–Ga_Al", "note": "HSE06's is over 2.5."}, {"member": "Ga_Al–O_i", "note": "-1 is never the stable charge. HSE06's and HISS's rest on an extended curve."}, {"member": "Ga_Al–Ga_Al", "note": "-1 is never the stable charge. HSE06's is over 2.5."}, {"member": "Ga_Al–Ge_Al", "note": "-2 is never the stable charge. HSE06's is over 2.5."}, {"member": "Ga_Al–Y_Al", "note": "-1 is never the stable charge. HSE06's is over 2.5."}, {"member": "Ga_Al–Zr_Al", "note": "HSE06's is over 2.5."}, {"member": "Ga_Al–La_Al", "note": "-1 is never the stable charge. HSE06's is over 2.5."}]}]}